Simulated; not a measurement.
{"film": "amorphous InGaZnO₄ (cooled at 270 K/ps)", "defect": "an added H₂ molecule", "series": "H₂ molecules in amorphous InGaZnO₄ (cooled at 270 K/ps), from site to site", "method": "Plane-wave PAW DFT in our DFT code, at the one k-point (¼, ¼, ¼) and at the film's own fixed lattice. r²SCAN found the structures, with the middle of a smooth cutoff at 330 eV in the searches and then at 540 eV. HSE06, DD-PBE0 and HISS are single points at those structures, at 510 eV. DD-PBE0 has 1/ε∞ = 0.279 of exact exchange, by the film's calculated ε∞, and HISS is a double range-separated hybrid. An even number of electrons was relaxed without spin, and then tested for a lower magnetic state in r²SCAN, but in the hybrids only at saddles with a narrow gap. \"HSE06, relaxed\" is no single point, but has each structure converged again in HSE06. At each charge DFT relaxed starting structures about the site, and for a full shell that stayed there a learned potential proposed more. The lowest form at the site was taken, which needn't be the lowest in the cell. Where hops were searched, it then settled, step by step, into any lower minimum that it reaches with its electrons kept, either over less than 0.2 eV or, if that minimum is no hop away, by a way no higher than its lowest hop. Values are for the settled form unless they say otherwise. Only intact H₂ was searched, and a split pair may lie lower. Its turning is treated as a harmonic vibration, which is crude in a wide void. A formation energy has the Fermi level at the conduction edge, counts O from ½O₂ and H from ½H₂ at rest, and has Kumagai and Oba's correction for a charge's images. A level (q/q′) is the Fermi level at which those charges tie. Levels are counted from the same method's conduction edge in the perfect cell, with its atoms at rest, so a negative one is in the gap and a positive one in the band. That edge is at Γ, from a 2×2×2 mesh. Electrons that spread over more than a quarter of the atoms are the band's, and give no value. Atoms' shares and charges, lengths and harmonic wavenumbers are r²SCAN's. A free energy adds the ideal gas and three modes for each atom that comes or goes, and no other change in the film's vibrations or edges. To see whether the glass itself had relaxed, each full shell's form was undone, with any missing O put back in the best of up to 25 holes. A form one hop away wasn't, and may include such a gain. It's the end of one of the lowest few hops, and others may end lower. In, Ga and Zn count as bonded to O within 2.65, 2.35 and 2.5 Å, and to H within 2.45, 2.2 and 2.25. A bond to O is broken or made if it passes that by 0.15 Å on both sides. Coordinates are in Å from the O, the vacant site, the H or the middle of two H.", "film's_making": "The film is modelled by 8 cubic, periodic and stoichiometric cells of 168 atoms, with no surface and no hydrogen of their own. A learned potential cooled each from a melt, at 270 K/ps from 1,900 to 700 K, at no pressure. r²SCAN relaxed the cells to zero pressure, though a cube keeps a shear stress of about 1 GPa, and aged them: it put a vacancy (neutral, and +2) or a proton at each O, or a hydride beside each metal atom, relaxed, undid that and relaxed again, and kept any form that was over 0.04 eV lower with no O–O or metal–metal bond. A wider search can still find lower ones. A sputtered or ALD film isn't made so, and its structure may differ.", "known_errors": "At 34 sites r²SCAN's search was repeated with twice the effort and another seed. Of their 60 forms, 49 kept their energy within 0.05 eV. Seven came out lower, by up to 0.4 eV (about 30% of r²SCAN's gap), and four higher, by up to 0.75. Forms in five compositions were relaxed again in cells eight times as large, in r²SCAN at the lower cutoff and with no new search. Some bare vacancies then gave their electrons to the band, and fell by 0.4 to 1.5 eV (30% of r²SCAN's gap or more), so the small cell can hold forms that a film wouldn't. They were all three neutral ones whose filled level lay within 0.3 eV of the conduction edge, three of 13 from there to 0.7, and seven of nine at +1 within 0.6, but none of 13 deeper forms. With electrons kept at the defect, 39 levels moved by 0.05 eV (root mean square; 4% of that gap), and 81 formation energies by 0.06, but 20 others, in which more than five atoms move over 0.5 Å, by 0.18 (15%). At the same structures, 16 r²SCAN levels differed in VASP by 0.04 eV, and 40 formation energies by 0.07 (root mean squares; 3 and 5% of the gap). From each method's conduction edge, 29 levels lay on average 0.57 eV higher in r²SCAN than in the RPA with G₀W₀'s edge, and 0.40 higher in HSE06 (19 and 14% of G₀W₀'s gap). DD-PBE0's and HISS's differed from the RPA's by 2 and 5% of it (root mean squares), though their gaps are 17% wider.", "lab_check": "We found no measured energy of H₂ in such a film, so that is unchecked. In crystalline ZnO, r²SCAN's harmonic H–H stretch was 1.4% under the one that measured lines imply.", "cell": {"atoms": "In24 Ga24 Zn24 O96", "side_Å": 12.87, "film's_density_g/cm³": 5.75}, "site": "cell 4, site 151, an O that was chosen beside its cell's widest void", "cell's_gap_eV": {"r²SCAN": 1.23, "HSE06": 2.37, "DD-PBE0": 3.34, "HISS": 3.25, "HSE06, relaxed": 2.43}, "charges": [{"charge": "0", "starting_structures": "33", "hydrogen_is": "one H on metal and a hydroxyl", "hydrogen": [{"nearest_O_Å": 0.984, "next_O_Å": 2.7, "between_those_O_Å": 2.96, "nearest_O's_metals": "Zn at 2.04 Å (5 O), Zn at 2.06 Å (4 O), In at 2.21 Å (5 O)", "other_H_Å": 1.61, "Bader_charge_e": 0.58}, {"nearest_O_Å": 2.573, "its_metals": "Zn at 1.68 Å (3 O), In at 2.10 Å (5 O)", "other_H_Å": 1.61, "Bader_charge_e": -0.47}], "from_the_chosen_site_Å": 3.06, "film's_change": {"furthest_move": "Zn by 0.69 Å", "move_over_0.5_Å": "1 Zn", "bonds_broken": "1 Zn–O"}, "atoms_within_3.5_Å_xyz": "H 0.47 0.63 -0.14; H -0.47 -0.63 0.14; O 1.19 1.31 -0.13; Zn 0.64 -1.85 -0.16; In -1.91 -0.18 1.61; O 1.87 -1.17 -1.60; O -0.86 1.56 2.12; O 1.35 -1.96 1.70; Zn 2.85 0.26 -0.72; Zn 0.98 2.37 1.61; O -3.10 0.27 -0.24; O -0.61 1.86 -2.63; In 0.55 3.01 -1.38; O -2.58 -2.14 0.99", "H's_wavenumbers_cm⁻¹": [3341, 1424, 989, 868, 818, 635], "formation_energy_eV": {"r²SCAN": -0.52, "HSE06": -0.5, "DD-PBE0": -0.52, "HISS": -0.58, "HSE06, relaxed": -0.5}, "to_add_for_a_free_energy_eV": {"for its H, against 0.05 bar of H₂": {"100 °C": 0.73, "250 °C": 0.98, "400 °C": 1.22}}}], "notes": ["At charge 0, it settled outside the places or the bonding that were searched, and the values are for where it went."], "note_on_the_runs": "A run of rough relaxations has up to four, with the time of all and the steps of the longest.", "run_times": ["rough r²SCAN relaxations of a search, in our DFT code, 13 runs (168 to 170 atoms): 46 to 789 s each on 8 vCPUs (AMD EPYC, Intel Xeon).", "relaxations with a learned potential, and not DFT (170 atoms): 8 s on one shared H100.", "r²SCAN relaxation and single point, in our DFT code (170 atoms): 234 s on 8 vCPUs (AMD EPYC).", "single points in HSE06, DD-PBE0, HISS, with the search for lower states, in our DFT code (170 atoms): 43 s on one H100.", "HSE06 relaxation and single point, in our DFT code, 2 runs (168 to 170 atoms): 20 to 21 s each on one H200.", "r²SCAN force constants by finite differences, in our DFT code (170 atoms): 607 s on 8 vCPUs (AMD EPYC).", "the molecule H₂ in each method, in our DFT code (2 atoms): 52 s on one H200.", "r²SCAN relaxation and single point, in our DFT code (168 atoms): 19 s on one H200.", "single points in HSE06, DD-PBE0, HISS, with the search for lower states, in our DFT code (168 atoms): 38 s on one H200.", "single points in r²SCAN, HSE06, DD-PBE0, HISS, with the search for lower states, in our DFT code (168 atoms): 122 s on one H200.", "single points in HSE06, with the search for lower states, in our DFT code (168 atoms): 40 s on one H200."]}